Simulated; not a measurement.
{"formula": "Co2CuGe", "space_group": "I4/mmm", "property": "plasma frequency and Fermi velocity", "method": {"name": "r²SCAN", "program": "The DFT code and BoltzTraP2 26.3.1", "known_error": "In our tests on 28 metals, its plasma frequencies missed the measured ones by 13% in the median and were mostly too high, most of all in the magnets Fe and FeSn, at 1.7 and 2.6 times the measured."}, "notes": ["BoltzTraP2 interpolated the bands from 220 irreducible k-points. The sums over the Fermi surface are at 300 K, without spin–orbit coupling. The plasma frequency is Drude's, unscreened. All electrons are taken to have one mean free path λ, which isn't calculated. Correlations that make electrons heavier are left out.", "These are the figures of the magnetic order that is given, and can change much with that order.", "The remaining notes are on the crystal's structure and ground state.", "r²SCAN puts the magnetic metals Cr, Fe and Co too low in energy beside many of their compounds, so one that has been made can seem unstable, most of all where that element is among its competing phases.", "r²SCAN can give a metal moments that are too large, or that the real one lacks, and can choose the wrong order."], "structure": {"cell": {"a": 3.92, "c": 5.914}, "sites": [["Co", "4d", 0, 0.5, 0.25], ["Cu", "2a", 0, 0, 0], ["Ge", "2b", 0, 0, 0.5]], "relaxed_in": "r²SCAN", "starting_structure": "a calculated one from the Alexandria database"}, "values": {"plasma_frequency_eV": 3.44, "rms_fermi_velocity_1e5_m_per_s": 2.65, "resistivity_times_mean_free_path_1e-16_ohm_m2": 13.0, "lowest_plasma_frequency_eV": 3.13, "highest_plasma_frequency_eV": 3.59, "resistivity_times_mean_free_path_along_best_axis_1e-16_ohm_m2": 11.2, "resistivity_times_mean_free_path_along_worst_axis_1e-16_ohm_m2": 19.2}, "ground_state": {"method": "r²SCAN", "program": "dft", "energy_above_hull_meV_per_atom": 113, "magnetic_order": "antiferromagnetic"}, "notes_on_the_results": {"notes": ["The plasma frequency is 3.59 eV in the ab plane and 3.13 along c, with a root mean square of 3.44. On their own k-mesh, these sums have 0.73 states per eV and atom at the Fermi level.", "The resistivity times λ is 11.2 × 10⁻¹⁶ Ω m² in the ab plane and 19.2 along c, with a harmonic mean of 13.0.", "The remaining notes are on the crystal's structure and ground state.", "The crystal's relaxation began in space group Fm-3m with 4 atoms in the primitive cell, and didn't keep that symmetry."]}, "run_times": {"this_property": ["r²SCAN single point with band energies, 3 runs (8 atoms, 972 k-points, spin-polarised): from 11 s (bands at 90 k-points) to 20 s (bands at 320 k-points) on 16 vCPUs (AMD EPYC), summing to 45 s.", "BoltzTraP2, band interpolation and Boltzmann transport, 2 runs (8 atoms, 12 bands): 6 s (90 irreducible k-points) and 7 s (220 irreducible k-points) on 4 vCPUs (AMD EPYC).", "Together these used 13 vCPU-minutes."]}}